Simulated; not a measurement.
{"formula": "YbB6", "space_group": "Pm-3m", "property": "sound speeds, the Debye temperature, and rough estimates of the thermal conductivity", "method": {"name": "Christoffel's equation for sound, starting from the crystal as relaxed in r²SCAN", "program": "dft", "run_in": "r²SCAN", "by_quantity": ["Debye temperature, longitudinal speed of sound, transverse speed of sound: r²SCAN, from the elastic constants"], "in_general": "The elastic constants, from strained cells in the ground state's own method, give the speeds and the Debye temperature. Cahill's model gives the conductivity of a glass, and Slack's formula a rough one for the crystal, with no scattering calculated and the anharmonicity guessed from Poisson's ratio. In our test on 51 measured crystals, with r²SCAN's elastic constants, Slack's was typically off by a factor of 2.6, either way. The ground state's own program gives the stresses. Our own scripts fit the elastic constants to them, and apply the published formulas."}, "values": {"longitudinal_sound_speed_of_a_polycrystal_in_km/s": 7.02, "shear_sound_speed_of_a_polycrystal_in_km/s": 3.97, "Debye_mean_of_the_sound_speeds_in_km/s": 4.05, "highest_sound_speed_in_any_direction_in_km/s": 9.05, "lowest_sound_speed_in_any_direction_in_km/s": 2.72, "acoustic_impedance_of_a_polycrystal_in_MRayl": 39.9, "Debye_temperature_from_the_elastic_constants_in_K": 561, "least_lattice_thermal_conductivity_at_300_K_by_Cahill's_model_in_W/(m_K)": 1.41, "lattice_thermal_conductivity_at_300_K_by_Slack's_formula_in_W/(m_K)": null}, "structure": {"cell": {"a": 4.111}, "sites": [["Yb", "1a", 0, 0, 0], ["B", "6f", 0.2006, 0.5, 0.5]], "relaxed_in": "r²SCAN", "starting_structure": "a calculated one from the Materials Project"}, "notes_on_the_results": {"notes": ["Sound, from the elastic constants by the DFT code's r²SCAN: in a polycrystal 7.02 km/s lengthwise and 3.97 in shear, from a bulk modulus of 161 GPa, a shear modulus of 89.7 GPa and a density of 5.69 g/cm³. Its acoustic impedance is 39.9 MRayl.", "The three waves' speeds in km/s are 9.05, 2.72 and 2.72 along a. Over all directions they range from 2.72 to 9.05.", "Debye temperature: 561 K, from a mean speed of 4.05 km/s, which is over the single crystal's directions and weights the slowest waves most.", "Cahill's model gives 1.41 W/(m K) at 300 K for the conductivity that its lattice would have as a glass, which is roughly the least that it could have.", "In r²SCAN it is a metal, whose electrons carry and scatter heat, so Slack's estimate is left out."]}, "run_times": {"this_calculation": ["r²SCAN relaxation in a fixed cell for the elastic constants, 2 runs (7 atoms, 17×17×17 k-mesh, 5 steps): 32 to 36 s each on 16 vCPUs (AMD EPYC)."]}}